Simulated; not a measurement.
{"formula": "Li2WO4", "space_group": "R-3", "property": "relaxed structure and formation energy", "method": {"name": "r²SCAN", "program": "dft", "known_error": "On oxides and halides in our tests, it missed measured formation enthalpies by 0.07 eV per atom and volumes by 1% on average. Its competing phases and elements may have used any of our builds. Put on one zero, their energies agreed within 0.13 meV per atom in nine of ten, but about one magnetic run in fifty ended in another state."}, "notes": ["A learned potential took the relaxation's first steps, and DFT finished it. No distortion of lower symmetry was looked for, except any that an order of spins or orbitals brings, so the crystal may be unstable against one.", "The values with spin–orbit coupling rest on a further run, with no atom moved. All the others leave it out.", "The hull is built from a list of measured and predicted phases of these elements, in the same method. Most of those were relaxed by a learned potential and then loosely by DFT, which in a few left the potential's cell as it was.", "In our tests the cohesive energies of 22 transition metals missed by 0.4 eV per atom on average, and a compound carries its elements' errors in proportion.", "A label such as Li1 counts that element's sites, in the structure's order.", "The formation energy is relative to bcc Li, bcc W and O₂ molecules.", "In a wide-gap oxide of Ti, V, Nb, Ta, Mo or W, the gap in r²SCAN is typically 0 to 15% below the measured edge of absorption, by our tests."], "structure": {"cell": {"a": 14.336, "c": 9.553}, "sites": [["Li", "18f", 0.0191, 0.2112, 0.4135], ["Li", "18f", 0.0241, 0.2148, 0.085], ["W", "18f", 0.0202, 0.2157, 0.7493], ["O", "18f", 0.0008, 0.3287, 0.7477], ["O", "18f", 0.0913, 0.2166, 0.9034], ["O", "18f", 0.0884, 0.2143, 0.5942], ["O", "18f", 0.098, 0.2073, 0.2495]], "relaxed_in": "r²SCAN", "before_relaxation": {"source": "a measured one from the Crystallography Open Database", "space_group": "R-3", "cell": {"a": 14.361, "c": 9.602}, "sites": [["Li", "18f", 0.014, 0.205, 0.409], ["Li", "18f", 0.027, 0.214, 0.089], ["W", "18f", 0.0204, 0.2157, 0.7493], ["O", "18f", 0.001, 0.3285, 0.7498], ["O", "18f", 0.0909, 0.2147, 0.9007], ["O", "18f", 0.097, 0.2205, 0.5972], ["O", "18f", 0.0995, 0.2112, 0.25]]}}, "values": {"formation_energy_eV_per_atom": -2.422, "energy_above_hull_meV_per_atom": 0, "cohesive_energy_eV_per_atom": 5.63, "band_gap_eV": 5.64, "gap_is_direct": false, "least_direct_gap_eV": 5.69, "density_g_per_cm3": 4.6, "volume_Å3_per_atom": 13.49, "magnetic_order": "none", "formation_energy_with_spin_orbit_eV_per_atom": -2.415, "band_gap_with_spin_orbit_eV": 5.6, "least_direct_gap_with_spin_orbit_eV": 5.64, "dimensions_of_bonding": 3, "is_polar": false, "nearest_neighbours_Å": {"W–O": 1.78, "Li–O": 1.93}, "neighbours": {"Li1 and Li2": "4 O at 1.93 to 1.99 Å [LiO₄ tetrahedron, angles 100 to 116°]", "W": "4 O (3 at 1.78 and 1 at 1.79 Å) [WO₄ tetrahedron]", "O1, O2, O3 and O4": "1 W at 1.78 to 1.79 Å and 2 Li at 1.93 to 1.99 Å"}, "shortest_distances_of_other_pairs_Å": {"Li–Li": 3.14, "Li–W": 3.21}, "lowest_mixture_of_other_formulas": [{"formula": "Li2W2O7", "space_group": "P-1", "share_of_atoms": 0.524, "formation_energy_eV_per_atom": -2.385, "structure_is_from": "the Materials Project"}, {"formula": "Li4WO5", "space_group": "P-1", "share_of_atoms": 0.476, "formation_energy_eV_per_atom": -2.394, "structure_is_by_analogy": true}], "energy_above_that_mixture_meV_per_atom": -33}, "measured": ["Measured at an unlisted temperature: a = 14.361 Å and c = 9.602 Å (Zachariasen and Plettinger, Acta Crystallographica 14, 229, 1961; COD 2310515). The relaxed volume is 0.9% smaller. In the measured cell, the relaxed fractional coordinates put every atom within 0.12 Å of its measured place.", "Measured: formation enthalpy -1603 kJ/mol.", "Measured: formation enthalpy -1604 kJ/mol (trigonal).", "Measured: formation enthalpy -2.3745 eV/atom (hexagonal, 298 K).", "Measured: optical gap 3.5 eV (indirect-transition Tauc fit, Kubelka-Munk Tauc plot).", "Measured: optical gap 3.5 eV (indirect allowed Tauc fit, UV-Vis Kubelka-Munk Tauc plot).", "Measured: optical gap 4.1 eV (direct allowed Tauc fit, UV-Vis Kubelka-Munk Tauc plot).", "Measured: volume 13.61 Å³/atom (diffraction)."], "notes_on_the_results": {"notes": ["Through its 4 O, each Li shares corners with 4 Li (Li–O–Li 108 to 117°) and 4 W. Through its 4 O, W shares corners with 8 Li.", "Another structure of this formula, a measured one (COD 1523842) in space group I4_1/amd, lies 3 meV per atom above the crystal, which counts as a tie, and its volume is about 21% smaller.", "The relaxed crystal is itself among the listed phases, one from the Materials Project, and the Materials Project or the COD lists a sample in its space group.", "No moments survive from a start with parallel spins.", "The band gap is indirect, from Γ to a point near k = (0.04, 0.96, 0.01). The least direct gap lies at a point near k = (0.02, 0.87, 0.01). Here k is in the reciprocal axes of the conventional cell."]}, "run_times": {"relaxation_and_ground_state": ["The learned potential PET-MAD, first guess at the structure, which DFT may not use (42 atoms): 15 s on 4 vCPUs (AMD EPYC).", "r²SCAN single point, 2 runs (42 atoms): 7 s (3×3×3 k-mesh, spin-polarised) and 7 s (80 k-points) on 16 vCPUs (AMD EPYC).", "r²SCAN single point (42 atoms, 3×3×3 k-mesh): 9 s on 4 vCPUs (AMD EPYC).", "r²SCAN relaxation (42 atoms, 3×3×3 k-mesh, 5 steps): 12 s on 16 vCPUs (AMD EPYC).", "r²SCAN single point with band energies, 3 runs (42 atoms, 3×3×3 k-mesh): from 7 s (bands at 19 k-points) to 19 s (bands at 48 k-points) on 16 vCPUs, summing to 34 s.", "r²SCAN+SOC single point with band energies (42 atoms, 3×3×3 k-mesh, bands at 12 k-points): 18 s on 16 vCPUs (AMD EPYC).", "Together these used 22 vCPU-minutes."]}}